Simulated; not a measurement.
{"formula": "CaZn2Sb2", "space_group": "P-3m1", "property": "surface energy and band edges", "of": {"face": "(1 0 -1 2)", "termination": "half a plane of Ca, with Zn at 0.19 Å beneath it as cut"}, "method": {"name": "r²SCAN+rVV10 on a slab, with HSE06 for the band edges that are marked so", "program": "dft", "known_error": "In our tests on ten faces, ionisation energies were on average 0.4 eV off in HSE06 and 0.8 in r²SCAN, and up to 1.1 and 1.7 too low (MgO), and seven faces' affinities 0.3 and 0.4 eV off on average, and up to 0.9 and 1.2; the surface energy is untested."}, "notes": ["The cut leaves half of one plane on each side, and a face that ends in a whole plane can have very different values.", "The cut breaks 10.6 Ca–Sb (3.19 Å) and 4.2 Zn–Sb (2.68 Å) bonds per nm², besides 14.9 Ca–Zn (3.74 Å) and 2.1 Zn–Zn (3.21 Å) contacts, for the two new faces together.", "The slab is bare and stoichiometric. A learned potential (PET-OMat) chose its cut and starting positions, from which r²SCAN+rVV10 relaxed it, with its middle held. A reconstruction may have been missed.", "The remaining notes are on the crystal's structure and ground state.", "With spin–orbit coupling a gap in r²SCAN+rVV10 is usually too narrow, so it needn't be nearer the real one than the gap without."], "caution": "Some of these results are doubtful; see the notes after them.", "values": {"surface_energy_J_per_m2": 0.68, "ionisation_energy_eV": 3.37, "electron_affinity_eV": 3.21, "ionisation_energy_hse06_eV": 3.46, "electron_affinity_hse06_eV": 2.95, "gap_at_face_eV": 0.15, "tensile_surface_stress_averaged_over_directions_N_per_m": 0.2, "outer_atoms_move_out_from_slab_middle_A": {"Ca": -0.26}}, "structure": {"cell": {"a": 4.42, "c": 7.413}, "sites": [["Ca", "1a", 0, 0, 0], ["Zn", "2d", "1/3", "2/3", 0.3684], ["Sb", "2d", "1/3", "2/3", 0.7422]], "relaxed_in": "r²SCAN+rVV10", "starting_structure": "a measured one from the Crystallography Open Database", "slab": {"atoms": 80, "thickness_A": 21.3, "surface_cell": {"a": 8.84, "b": 10.66, "gamma": 90.0}}}, "ground_state": {"method": "r²SCAN+rVV10", "program": "dft", "energy_above_hull_meV_per_atom": 0, "magnetic_order": "none"}, "notes_on_the_results": {"notes": ["The values leave out spin–orbit coupling, which takes the crystal's gap from 0.15 to 0.00 eV, and can move both band edges. If it inverts the bands, the real face may have states that cross the gap.", "Another cut of this face gives 0.63 J/m².", "The remaining notes are on the crystal's structure and ground state.", "In r²SCAN+rVV10, a gap as narrow as this crystal's is often half the real one, or less."]}, "run_times": {"this_property": ["The learned potential PET-OMat, first guess at the structure, which DFT may not use (5 atoms): 10 s on 4 vCPUs (AMD EPYC).", "The learned potential PET-OMat, screening and relaxations of candidate slabs, 3 runs (at most 128 atoms): from 40 s (1 face) to 3.2 min (12 faces) on 16 vCPUs, summing to 4.6 min.", "r²SCAN+rVV10 relaxation in a fixed cell (10 atoms, 25 k-points, cell with vacuum, 5 steps): 14 s on 4 vCPUs (AMD EPYC).", "r²SCAN+rVV10 relaxation in a fixed cell, 7 runs (cell with vacuum): from 8 s (15 atoms, 25 k-points, 2 steps) to 88 s (80 atoms, 9 k-points, 5 steps) on 16 vCPUs (AMD EPYC), summing to 4.5 min.", "r²SCAN+rVV10 single point, 4 runs: from 8 s (5 atoms, 245 k-points) to 18 s (5 atoms, 280 k-points) on 4 vCPUs (AMD EPYC), summing to 53 s.", "r²SCAN+rVV10 single point, 4 runs: from 9 s (10 atoms, 156 k-points) to 59 s (60 atoms, 12 k-points, cell with vacuum) on 16 vCPUs (AMD EPYC), summing to 1.8 min.", "r²SCAN+rVV10 single point, 3 runs (cell with vacuum): from 8 s (10 atoms, 16 k-points) to 44 s (25 atoms, 8 k-points) on 4 vCPUs (AMD EPYC), summing to 70 s.", "r²SCAN+rVV10 single point, 5 runs (cell with vacuum): from 13 s (30 atoms, 8 k-points) to 72 s (80 atoms, 12 k-points) on 16 vCPUs (AMD EPYC), summing to 3.0 min.", "r²SCAN+rVV10 single point with band energies, 4 runs (cell with vacuum): from 10 s (15 atoms, 49 k-points, bands at 16 k-points) to 2.9 min (80 atoms, 12 k-points, bands at 14 k-points) on 16 vCPUs (AMD EPYC), summing to 5.4 min.", "HSE06 single point (5 atoms, 144 k-points): 12 s on 16 vCPUs (AMD EPYC).", "HSE06 single point with band energies (5 atoms, 144 k-points, bands at 4 k-points): 19 s on 16 vCPUs (AMD EPYC).", "r²SCAN+rVV10 single point with band energies, 2 runs (5 atoms, bands at 1 k-point): 6 s (144 k-points) and 6 s (196 k-points) on 4 vCPUs (AMD EPYC).", "HSE06 single point, 4 runs (cell with vacuum): from 12 s (10 atoms, 16 k-points) to 3.2 min (60 atoms, 4 k-points) on 16 vCPUs (AMD EPYC), summing to 6.2 min.", "Together these used 7.1 vCPU-hours.", "These runs were for 4 cuts of its faces together."]}}